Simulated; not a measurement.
{"formula": "Cs3La2US6", "space_group": "C2/m", "property": "magnetic ground state among collinear orders", "method": {"name": "r²SCAN+rVV10", "program": "dft", "known_error": "On compounds of Ce, Yb and the actinides in our tests, it told rightly whether a magnet has a net moment or is an antiferromagnet in 29 of 41, and gave moments to 30 of 43 that have no magnetic order. Its competing phases and elements may have used any of our builds. Put on one zero, their energies agreed within 0.13 meV per atom in nine of ten, but about one magnetic run in fifty ended in another state."}, "notes": ["The moments are spins alone, and a site's is that within a sphere whose radius is about 0.4 of its atom's shortest bond.", "The values with spin–orbit coupling rest on a further run, with no atom moved and the spins started along c. All the others leave it out. A small change in an actinide's spin doesn't show that the coupling matters little.", "A partly filled 5f shell has several states in r²SCAN, and a calculation can end in one that is up to 0.1 eV per atom above the lowest, with another gap and another ranking of the magnetic orders.", "The moments on uranium are the spins alone, without the orbital moment, which opposes the spin and is usually as large or larger. The real moments on uranium, and their order, may be quite different, or they may vanish.", "r²SCAN puts the filled 5f levels of uranium too high and the empty ones too low, so the real gap may be much wider than r²SCAN's.", "The ground state's two gaps alone don't show whether spin–orbit coupling has inverted the bands."], "caution": "Some of these results are doubtful; see the notes after them.", "values": {"magnetic_order": "antiferromagnetic", "net_moment_μB_per_formula_unit": 0.0, "site_moments_μB": {"U": [2.57, -2.57]}, "with_spin_orbit": {"sizes_of_spin_moments_μB": {"U": 2.41}}, "without_it_on_the_same_k_points": {"sizes_of_spin_moments_μB": {"U": 2.57}}}, "structure": {"cell": {"a": 7.392, "b": 12.817, "c": 8.402, "beta": 107.1}, "sites": [["Cs", "2a", 0, 0, 0], ["Cs", "4g", 0, 0.3317, 0], ["La", "4h", 0, 0.1664, 0.5], ["U", "2d", 0, 0.5, 0.5], ["S", "4i", 0.2366, 0, 0.689], ["S", "8j", 0.2256, 0.3367, 0.6878]], "relaxed_in": "r²SCAN+rVV10", "starting_structure": "a calculated one from the Alexandria database"}, "ground_state": {"method": "r²SCAN+rVV10", "program": "dft", "energy_above_hull_meV_per_atom": 4}, "notes_on_the_results": {"notes": ["By their coarse meshes of k-points, the list's energies can be several meV off.", "Spins are opposed in 2/3 of the U–U pairs at 7.40 Å and in none at 8.40 Å. The spins form alternating (010) layers, 6.4 Å apart. With its spins parallel, the net moment is 3.00 μB per formula unit, which counts the spin outside the spheres too.", "This is the lowest state found from seven collinear starts. The list's distances and energies, per U, are from rougher runs with fewer k-points, on the structure relaxed from parallel spins. With the full k-points, and relaxed only where that promised a gain, this state lies 11.2 meV per U below parallel spins. Relaxing this order promised next to no gain, so its structure is the one to which the parallel start relaxed. The list leaves out further states, from −14.6 up."]}}